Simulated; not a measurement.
{"formula": "Rb2ReCl4F2", "space_group": "C2/m", "property": "magnetic ground state among collinear orders", "method": {"name": "r²SCAN+rVV10", "program": "dft", "known_error": "On insulators without a U in our tests, it told rightly whether a magnet has a net moment or is an antiferromagnet in 124 of 135, missed measured ordered moments by 0.4 μB on average, and gave an order to 9 of 22 that really have none. Its competing phases and elements may have used any of our builds. Put on one zero, their energies agreed within 0.13 meV per atom in nine of ten, but about one magnetic run in fifty ended in another state."}, "notes": ["The moments are spins alone, and a site's is that within a sphere whose radius is about 0.4 of its atom's shortest bond. That holds only a third to three quarters of a 4d or 5d ion's spin.", "The values with spin–orbit coupling rest on a further run, with no atom moved and the spins started along c. All the others leave it out.", "Without a U, the gap in r²SCAN+rVV10 of a compound with moments on an open d shell can be several times too narrow.", "With spin–orbit coupling a gap in r²SCAN+rVV10 is usually too narrow, so it needn't be nearer the real one than the gap without.", "The magnetic orders were compared without spin–orbit coupling, which is strong on Re, and can change which is lowest."], "caution": "Some of these results are doubtful; see the notes after them.", "structure": {"cell": {"a": 11.199, "b": 6.866, "c": 5.605, "beta": 101.25}, "sites": [["Rb", "4i", 0.3308, 0, 0.6744], ["Re", "2a", 0, 0, 0], ["Cl", "8j", 0.0947, 0.2446, 0.8058], ["F", "4i", 0.1411, 0, 0.2687]], "relaxed_in": "r²SCAN+rVV10", "starting_structure": "a calculated one from the Alexandria database"}, "values": {"magnetic_order": "antiferromagnetic", "kind_of_order_is_decided_in_this_method": true, "net_moment_μB_per_formula_unit": 0.0, "site_moments_μB": {"Re": [1.38, -1.38], "Cl": [0.04, -0.04], "F": [0.09, -0.09]}, "with_spin_orbit": {"sizes_of_spin_moments_μB": {"Re": 1.34}}, "without_it_on_the_same_k_points": {"sizes_of_spin_moments_μB": {"Re": 1.37}}, "list_of_orders": [{"order": "the ground state's order (spins opposed in all of the Re–Re pairs at 5.61 Å and half at 6.57 Å)", "energy_meV_per_magnetic_atom": -8.1}, {"order": "spins opposed in none of the Re–Re pairs at 5.61 Å and half at 6.57 Å", "energy_meV_per_magnetic_atom": -5.7}, {"order": "spins opposed in all of the Re–Re pairs at 5.61 Å and all at 6.57 Å", "energy_meV_per_magnetic_atom": -4.6}, {"order": "spins opposed in all of the Re–Re pairs at 5.61 Å and none at 6.57 Å", "energy_meV_per_magnetic_atom": -2.3}, {"order": "parallel spins", "energy_meV_per_magnetic_atom": 0}]}, "ground_state": {"method": "r²SCAN+rVV10", "program": "dft", "energy_above_hull_meV_per_atom": 41}, "notes_on_the_results": {"notes": ["By their coarse meshes of k-points, the list's energies can be several meV off.", "Spins are opposed in all of the Re–Re pairs at 5.61 Å and in half at 6.57 Å. The spins form alternating (1 1 −1) layers, 4.2 Å apart.", "This is the lowest state found from 11 collinear starts. The list's distances and energies, per Re, are from rougher runs with fewer k-points, on the structure relaxed from parallel spins. With the full k-points, and relaxed only where that promised a gain, this state lies 8.0 meV per Re below parallel spins. Relaxing this order promised next to no gain, so its structure is the one to which the parallel start relaxed. The list leaves out further states, from −2.3 up."]}}